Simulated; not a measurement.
{"material": "amorphous Fe₅₆Co₂₀B₁₆Si₈", "nominal_atomic_percent": {"B": 16.0, "Co": 20.0, "Fe": 56.0, "Si": 8.0}, "how_its_cells_were_made": "The learned potential PET-OMat-S 1.0 cooled 4 melts of about 100 atoms (starting temperature 2700 to 3000 K) at 74 to 83 K/ps, with its pressure corrected to DFT's, to 45% of their starting temperature, and then to 300 K in a few ps. VASP, in r²SCAN at one k-point, with collinear spin from a ferromagnetic start, then relaxed each glass's atoms and volume at 0 K. So fast a quench leaves more disorder than a real glass has, and the composition may really crystallise or unmix.", "cell": "Number 4 of 4. One cell's values scatter about the glass's.", "atoms_in_the_cell": {"B": 16, "Co": 20, "Fe": 56, "Si": 8}, "structure": {"method": "A learned potential's quench, relaxed in r²SCAN by VASP.", "cubic_cell_side_angstrom": 10.194, "positions_angstrom": {"B": [[9.06, 2.9, 7.23], [5.21, 7.42, 1.38], [1.24, 0.06, 9.2], [2.26, 4.63, 5.35], [0.45, 10.16, 6.14], [9.2, 7.35, 7.48], [9.24, 6.67, 1.59], [2.79, 6.27, 0.04], [6.42, 3.82, 5.4], [5.35, 7.11, 8.72], [2.31, 7.86, 7.46], [3.4, 3.24, 2.86], [8.1, 0.94, 2.17], [5.77, 1.33, 7.38], [7.27, 4.22, 2.19], [6.07, 10.02, 0.34]], "Co": [[8.32, 6.43, 5.69], [9.9, 9.39, 10.14], [10.03, 0.46, 2.2], [2.67, 4.74, 1.51], [6.09, 1.81, 9.5], [1.85, 7.51, 3.94], [6.6, 8.03, 10.11], [0.59, 3.51, 8.54], [2.61, 4.3, 9.49], [0.12, 9.34, 4.25], [8.55, 2.72, 1.44], [2.09, 1.88, 9.53], [5.15, 2.72, 4.06], [4.65, 4.93, 5.05], [6.51, 3.84, 0.4], [8.28, 9.17, 8.39], [1.35, 1.22, 4.52], [3.45, 6.38, 8.36], [6.89, 8.24, 3.77], [2.99, 2.81, 4.92]], "Fe": [[4.15, 8.34, 10.0], [4.44, 8.19, 7.1], [0.53, 8.21, 1.84], [2.85, 4.19, 7.21], [8.96, 5.13, 7.69], [4.04, 1.83, 8.4], [3.03, 9.79, 8.31], [0.71, 3.34, 6.14], [5.5, 5.53, 7.12], [6.93, 5.62, 9.15], [2.06, 9.92, 0.84], [4.15, 0.58, 0.39], [3.79, 1.04, 3.02], [0.41, 5.49, 4.92], [2.97, 5.45, 3.62], [10.04, 1.11, 7.98], [6.15, 1.59, 1.75], [9.01, 7.2, 9.65], [2.98, 7.45, 1.78], [2.97, 6.56, 5.89], [4.79, 5.8, 0.33], [5.19, 4.41, 2.4], [6.39, 9.59, 6.13], [8.12, 0.05, 3.95], [4.12, 2.94, 0.77], [8.56, 2.99, 9.27], [6.85, 1.77, 5.7], [0.75, 5.93, 0.18], [8.23, 8.8, 1.7], [4.22, 0.62, 5.98], [2.31, 9.25, 5.81], [5.68, 9.76, 8.5], [1.72, 7.99, 9.62], [5.37, 9.26, 2.11], [7.03, 7.46, 7.54], [9.3, 1.43, 5.61], [1.98, 1.4, 6.94], [0.54, 3.7, 1.09], [8.7, 8.95, 6.02], [4.25, 8.81, 4.4], [0.99, 6.12, 7.94], [0.49, 8.92, 7.81], [4.81, 3.04, 6.51], [9.03, 4.82, 3.08], [0.51, 7.57, 5.94], [1.94, 1.94, 1.91], [7.41, 2.68, 3.6], [8.0, 0.56, 0.07], [8.53, 3.93, 5.43], [7.11, 6.39, 1.73], [9.16, 7.33, 3.66], [1.34, 3.75, 3.53], [4.88, 6.76, 3.24], [6.94, 3.5, 7.58], [6.85, 5.34, 4.05], [7.75, 1.12, 7.77]], "Si": [[0.88, 5.93, 2.54], [2.13, 9.64, 3.16], [5.82, 0.45, 4.02], [8.69, 4.92, 0.48], [0.03, 1.53, 0.18], [5.78, 7.15, 5.44], [4.86, 4.04, 8.85], [9.73, 2.39, 3.47]]}}, "density": {"method": "The volume that VASP's r²SCAN gave after the learned potential's quench.", "known_error": "Against 31 measured amorphous metals it was 3% high on average, and its root-mean-square error in a change was 9%.", "g_per_cm3": 7.37}}